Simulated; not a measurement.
{"formula": "CsMnPuS3", "space_group": "Cmcm", "property": "magnetic ordering temperature, exchange couplings and magnons", "method": {"name": "r²SCAN linear response, with a classical Monte Carlo", "program": "The DFT code and UppASD 6.0.2", "known_error": "On insulators it came within a fifth of the measured ordering temperature for 10 of 16 in our first test, but within a quarter for only 3 of 11 in a second, where it gave 0.5 to 5 times the measured one."}, "notes": ["These values belong to the calculated collinear order, which may well not be the real one, and another order would have others.", "The spins are turned slightly, with all the electrons free to relax, and the energy is mapped on E = −Σ J e·e over pairs of unit vectors, so a positive J favours parallel spins.", "The response is on a k-mesh of 96 points, with 132 empty bands and a smearing of 0.05 eV.", "The Curie–Weiss temperature is much rougher than an ordering temperature, and can have the wrong sign where couplings compete.", "With the same couplings, quantum spins S would have mean-field and Curie–Weiss temperatures (S + 1)/S times as large as these classical ones.", "For Cr, Mn, Fe and Ni, r²SCAN's couplings are about 1.1 to 1.7 times too strong (judging by Alaei et al., arXiv:2504.15764). Classical spins order too low, which partly hides that in the temperature.", "The remaining notes are on the crystal's structure and ground state.", "A partly filled 5f shell has several states in r²SCAN, and a calculation can end in one that is up to 0.1 eV per atom above the lowest, with another gap and another ranking of the magnetic orders.", "r²SCAN puts the filled 5f levels of plutonium too high and the empty ones too low, so the real gap may be much wider than r²SCAN's.", "The ground state's two gaps alone don't show whether spin–orbit coupling has inverted the bands.", "With spin–orbit coupling a gap in r²SCAN+rVV10 is usually too narrow, unless the bands are inverted, so it needn't be nearer the real one than the gap without.", "r²SCAN+rVV10 can choose the wrong magnetic order, or give one to a crystal that really has none."], "caution": "Some of these results are doubtful; see the notes after them.", "values": {"curie_temperature_K": null}, "structure": {"cell": {"a": 4.14, "b": 15.112, "c": 10.758}, "sites": [["Cs", "4c", 0, 0.2619, 0.25], ["Mn", "4c", 0, 0.5388, 0.25], ["Pu", "4a", 0, 0, 0], ["S", "4c", 0, 0.9508, 0.25], ["S", "8f", 0, 0.3834, 0.5595]], "relaxed_in": "r²SCAN+rVV10", "starting_structure": "a calculated one from the Alexandria database"}, "ground_state": {"method": "r²SCAN+rVV10", "program": "dft", "energy_above_hull_meV_per_atom": 11, "magnetic_order": "ferrimagnetic"}, "notes_on_the_results": {"notes": ["Because of the f moments of Pu, none of the figures below is given as a value.", "In this calculation it is an insulator. Its spins are Mn 4.84 and Pu 4.85 μB, with what they induce around them. Spin–orbit coupling is left out, and the functional describes the f moments of Pu badly, so what follows may be far from the truth.", "The chief couplings in meV, each with the first atom's number of such neighbours and how their spins lie: Mn–Pu −15.3 (4 at 3.44 Å, opposed); Mn–Mn −19.4 (2 at 4.14 Å, parallel), −7.8 (2 at 5.51 Å, parallel), −4.1 (4 at 6.89 Å, parallel), −0.10 (4 at 8.60 Å, parallel); Pu–Pu −1.8 (2 at 4.14 Å, parallel).", "All of one atom's couplings add up to: Mn −9.02, Pu +58.4 meV. In such a sum each counts as positive where it favours this order. The model fades them out between 7 and 14 Å, and each sum is of the faded ones, though the chief couplings are given whole. In the model, parallel spins lie 62 meV per spin above this order, with the structure held.", "Cooled in UppASD, the model ends in a spiral or canted state, 6.8 meV per spin below this order. That gain is 35.7% of the cooled state's energy. In that state the Mn–Pu pairs at 3.44 Å that are opposed in this order have a mean cosine of −0.50, and the Mn–Mn pairs at 4.14 Å that are parallel in this order have a mean cosine of −0.50.", "In a classical Monte Carlo (UppASD) the cooled state orders at 29 K, against 155 K in mean field. That state isn't the collinear order that was calculated. Couplings from small turns may not hold so far from the calculated order, so they suggest only that turning some spins would lower it. In one direction its order has next to no stiffness, since its layers or chains are hardly coupled or since couplings cancel, and a lone layer or chain of such spins never quite orders. So the Monte Carlo's figure is only an estimate: the temperature at which the order spreads across the finite sample that was simulated, or across one of its layers. Whether and where the real crystal orders would depend on its anisotropy and on quantum fluctuations, which are left out. The Curie–Weiss temperature is −381 K for these classical spins.", "The remaining notes are on the crystal's structure and ground state.", "The ground state's moments on plutonium are the spins alone, without the orbital moments that spin–orbit coupling brings. The real moments on plutonium, and their order, may be quite different, or they may vanish."]}, "run_times": {"this_property": ["r²SCAN single point (12 atoms, 81 k-points, spin-polarised, light settings): 51 s on 4 vCPUs (Intel Xeon).", "r²SCAN single point with exchange couplings (12 atoms, 96 k-points, spin-polarised): 13 min on 16 vCPUs (Intel Xeon).", "UppASD, classical Heisenberg Monte Carlo temperature scan with the model's ground state (4 spins and 272 couplings per cell, supercells of some thousands of spins): 50 s on 16 vCPUs (AMD EPYC).", "Together these used 3.7 vCPU-hours."]}}